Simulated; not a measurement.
{"material": "amorphous SiO₂/largely crystalline HfO₂ with an oxide layer of 50% La and 50% U", "family": "dipole layers between amorphous silica and largely crystalline hafnia", "design": {"dopant": "U", "codopant": "La", "share": 50}, "added_cations_1e14_per_cm2": {"La": 3.63, "U": 3.63}, "method": "Learned potentials made this structure. NEP89 quenched the two films, and PET-MAD relaxed them, and then, with every mass set to 25 u, melted the middle of the stack at 5000 K, held it at 3200 K for 4.5 ps, cooled it to 1400 K in 9 ps and then to 100 K, and relaxed it. r²SCAN at 500 eV (PAW, Γ point, dipole correction) then relaxed it for up to 12 steps, towards 0.12 eV/Å. Atoms tagged 0 stayed where the potentials put them, and those tagged 2 moved as one body. The undoped stacks' and crystalline oxides' values were calculated beforehand in the DFT code, with the same PAW files. A threshold shift is the vacuum step of a blank, which is the same stack with a layer of HfO₂, less this stack's.", "check_against_measurements": "This method missed its check: for six elements, differences between mean shifts were 0.32 V off, where 0.25 was allowed and predicting no change gives 0.44. That supports a large change's direction, and not its size. The other quantities are unchecked. No measured shift was compared for U.", "limits": "There is no silicon channel, gate metal or fixed charge, and the layer was put at the interface by hand. The potentials have no explicit long-range electrostatics. PET-MAD's energies favour large dipoles more than r²SCAN's do, so it probably exaggerates differences between layers. The slab's free faces can set its gap. The melt's height is fixed by an assumed volume for each oxide, which the added thickness mostly repeats.", "note": "This is one small glass. Its step scatters from glass to glass by 0.6 to 1.2 V, depending on the layer, so only the mean of many is a prediction. A state's shares are as the DFT code divides it among the atoms, and another division would give other shares.", "zero_of_the_shifts": "The blank only adds HfO₂ to HfO₂, which should shift nothing, yet its vacuum step lies 0.26 ± 0.05 V from that of the stack with no layer, for an unknown cause. So the zero of these shifts is unsure by about that much, and those from the blank were mostly more negative than the measured ones.", "threshold_shift_of_all_cells_V": {"mean": -0.339, "standard_error": 0.064, "cells": 125, "mean_from_the_stack_with_no_layer": -0.081}, "r2SCAN": {"vacuum_step_hafnia_less_silica_eV": -1.153, "slab_gap_eV": 1.916, "highest_filled_state_shares": {"O": 0.89, "Si": 0.0, "Hf": 0.03, "U": 0.07, "La": 0.01}, "lowest_empty_state_shares": {"O": 0.08, "Si": 0.0, "Hf": 0.0, "U": 0.92, "La": 0.0}, "threshold_shift_V": -0.347, "largest_force_left_eV_per_angstrom": 0.091, "dopants": {"La": {"effective_coordination_number": 5.04, "oxygen_bond_angstrom": 2.406, "share_of_its_oxygens_on_Si": 0.37, "share_of_its_oxygens_on_Hf": 0.37}, "U": {"effective_coordination_number": 4.94, "oxygen_bond_angstrom": 2.04, "share_of_its_oxygens_on_Si": 0.26, "share_of_its_oxygens_on_Hf": 0.52}}, "Si_O_Si_bridges": 39, "oxygens_on_one_Si": 18, "O_O_bonds": 0}, "structure_from_the_learned_potentials": {"cell_angstrom": [10.5, 10.5, 30.0], "elements": "O Si O O O O Si O O O Si O O O Si O O Si O Si O Si O O O Si O Si Si O Si Si O O O O Si O O O O O Si O O O O O Si Si Si Si O O O O O O O O Si O O Si Si Si O O Si O Si O O Hf O Hf Hf Hf Hf O Hf O Hf Hf O O Hf O Hf O Hf O Hf O O Hf O O O Hf O Hf O O O O O O O O O O Hf O O O O O O O O O O O Hf Hf Hf O Hf O O Hf O O O O Hf O Hf O Hf O O O O U O O O U O O O O O La O U O O O O U La O La O La O O", "tags": "01010000100110100100010101110100001000111101111011010101101111101001001111221122122112121211222211111221222112212122211112221221111212111222212111111111111111111111111111", "positions_angstrom": [[2.121, 7.28, 5.276], [6.432, 8.61, 10.021], [10.264, 1.556, 8.011], [5.44, 4.941, 19.051], [2.691, 8.242, 7.766], [8.355, 8.876, 6.831], [4.831, 10.38, 6.16], [0.05, 10.174, 6.051], [5.766, 1.739, 11.015], [6.27, 8.581, 8.399], [0.687, 0.964, 6.788], [2.198, 3.034, 15.791], [1.29, 2.659, 10.097], [10.127, 7.461, 5.648], [1.187, 7.717, 11.477], [0.096, 8.623, 8.063], [5.405, 4.219, 6.426], [6.118, 5.642, 10.006], [1.073, 3.748, 7.616], [0.381, 2.865, 8.771], [3.674, 9.359, 5.582], [6.305, 3.153, 11.625], [3.021, 3.514, 5.753], [6.497, 7.176, 18.77], [0.8, 4.905, 5.292], [4.147, 5.524, 19.841], [10.062, 2.438, 15.536], [4.683, 0.552, 11.077], [0.868, 6.426, 5.86], [5.579, 4.434, 10.909], [1.425, 3.586, 6.041], [3.498, 0.993, 8.383], [4.831, 1.484, 5.686], [4.603, 10.494, 7.752], [5.342, 9.599, 10.719], [6.742, 6.724, 6.669], [9.913, 8.779, 6.601], [4.023, 2.496, 7.985], [3.495, 0.792, 9.986], [1.144, 1.236, 12.408], [9.711, 5.452, 13.995], [7.683, 5.421, 9.693], [6.857, 8.356, 6.913], [0.901, 3.816, 12.61], [2.455, 8.552, 11.975], [9.565, 3.671, 9.254], [5.905, 7.149, 10.628], [1.055, 6.288, 7.479], [0.068, 5.223, 12.664], [4.054, 0.445, 14.231], [1.317, 7.613, 8.369], [0.744, 3.03, 16.511], [0.813, 2.128, 5.638], [10.256, 8.449, 11.592], [2.126, 0.716, 7.53], [7.883, 9.0, 10.599], [5.242, 10.032, 14.866], [6.137, 9.443, 5.917], [7.88, 3.269, 11.258], [1.425, 7.275, 9.921], [8.763, 8.959, 12.022], [7.982, 7.87, 12.951], [4.279, 0.569, 17.206], [5.452, 5.758, 7.04], [8.707, 4.377, 10.392], [3.242, 7.932, 6.248], [4.287, 6.706, 6.433], [3.975, 5.724, 12.761], [4.372, 2.923, 6.442], [5.309, 5.519, 8.646], [1.561, 2.587, 11.713], [9.611, 5.259, 11.365], [4.376, 1.974, 20.996], [6.057, 9.788, 16.793], [2.528, 3.237, 22.703], [4.278, 4.652, 23.188], [3.966, 2.549, 16.743], [0.716, 0.363, 18.844], [4.278, 9.899, 23.202], [6.032, 5.764, 22.908], [6.128, 8.339, 20.472], [9.527, 3.234, 22.707], [0.778, 4.649, 23.188], [9.67, 8.293, 20.442], [1.881, 7.184, 17.463], [2.528, 0.512, 22.906], [7.802, 0.559, 19.434], [4.277, 8.525, 24.674], [0.82, 5.902, 18.549], [7.774, 3.276, 24.661], [2.496, 8.474, 20.599], [3.54, 2.678, 18.663], [9.529, 1.983, 24.29], [2.527, 8.486, 22.718], [4.274, 3.28, 24.659], [0.779, 9.897, 23.202], [0.888, 1.958, 17.721], [4.192, 2.0, 14.629], [0.781, 9.592, 21.021], [9.312, 3.213, 20.613], [0.99, 9.897, 16.853], [7.78, 4.649, 23.192], [0.777, 6.084, 24.719], [7.72, 9.652, 20.992], [4.278, 0.84, 24.719], [6.025, 3.239, 22.704], [6.025, 8.487, 22.719], [2.082, 1.218, 20.106], [7.65, 4.514, 21.112], [0.778, 0.839, 24.72], [0.781, 3.278, 24.659], [6.018, 9.71, 18.992], [2.528, 7.23, 24.298], [7.933, 7.153, 20.753], [7.783, 6.083, 24.722], [9.528, 0.506, 22.911], [6.03, 0.512, 22.908], [9.682, 1.547, 19.598], [7.838, 5.491, 17.037], [4.021, 4.826, 15.278], [9.752, 4.896, 19.547], [9.529, 5.762, 22.904], [9.526, 8.483, 22.717], [4.278, 6.085, 24.718], [6.084, 3.113, 20.493], [7.776, 9.897, 23.204], [6.028, 1.987, 24.289], [0.794, 3.809, 21.066], [2.6, 3.084, 20.53], [5.994, 1.641, 19.123], [7.65, 1.906, 21.003], [2.529, 1.988, 24.288], [4.199, 7.094, 20.293], [2.527, 5.764, 22.903], [1.004, 7.142, 20.315], [4.309, 9.619, 20.997], [4.192, 0.67, 19.429], [7.778, 0.838, 24.724], [9.53, 7.23, 24.298], [0.778, 8.525, 24.674], [6.03, 7.232, 24.299], [7.008, 8.178, 16.107], [7.773, 8.524, 24.675], [8.964, 10.315, 12.852], [3.175, 2.927, 11.952], [7.938, 5.775, 19.077], [5.688, 3.461, 16.611], [2.585, 9.578, 18.891], [6.872, 5.96, 14.613], [3.841, 3.985, 13.586], [0.409, 4.501, 17.143], [7.55, 0.607, 17.254], [2.623, 10.36, 14.716], [1.159, 6.388, 12.424], [3.276, 7.722, 15.053], [0.165, 0.42, 14.228], [5.902, 3.327, 13.161], [8.409, 6.989, 14.88], [9.57, 7.114, 18.644], [4.188, 0.269, 12.598], [4.252, 4.494, 21.112], [7.787, 3.518, 18.888], [2.648, 8.865, 16.54], [5.458, 6.177, 16.66], [9.475, 9.682, 19.036], [7.863, 2.979, 16.645], [4.529, 8.348, 17.207], [4.327, 8.013, 12.923], [9.798, 8.162, 15.116], [2.669, 5.108, 19.279]]}, "structure_after_r2SCAN": {"cell_angstrom": [10.5, 10.5, 30.0], "elements": "O Si O O O O Si O O O Si O O O Si O O Si O Si O Si O O O Si O Si Si O Si Si O O O O Si O O O O O Si O O O O O Si Si Si Si O O O O O O O O Si O O Si Si Si O O Si O Si O O Hf O Hf Hf Hf Hf O Hf O Hf Hf O O Hf O Hf O Hf O Hf O O Hf O O O Hf O Hf O O O O O O O O O O Hf O O O O O O O O O O O Hf Hf Hf O Hf O O Hf O O O O Hf O Hf O Hf O O O O U O O O U O O O O O La O U O O O O U La O La O La O O", "tags": "01010000100110100100010101110100001000111101111011010101101111101001001111221122122112121211222211111221222112212122211112221221111212111222212111111111111111111111111111", "positions_angstrom": [[2.121, 7.28, 5.276], [6.475, 8.599, 9.998], [10.264, 1.556, 8.011], [5.628, 4.938, 18.838], [2.691, 8.242, 7.766], [8.355, 8.876, 6.831], [4.831, 10.38, 6.16], [0.05, 10.174, 6.051], [5.773, 1.716, 10.979], [6.27, 8.581, 8.399], [0.687, 0.964, 6.788], [2.289, 3.225, 15.44], [1.294, 2.662, 10.087], [10.127, 7.461, 5.648], [1.206, 7.762, 11.457], [0.096, 8.623, 8.063], [5.405, 4.219, 6.426], [6.14, 5.625, 9.992], [1.073, 3.748, 7.616], [0.381, 2.865, 8.771], [3.674, 9.359, 5.582], [6.276, 3.136, 11.608], [3.021, 3.514, 5.753], [6.641, 7.174, 18.563], [0.8, 4.905, 5.292], [4.333, 5.464, 19.658], [10.191, 2.264, 15.499], [4.7, 0.521, 11.034], [0.868, 6.426, 5.86], [5.579, 4.419, 10.874], [1.425, 3.586, 6.041], [3.498, 0.993, 8.383], [4.831, 1.484, 5.686], [4.603, 10.494, 7.752], [5.396, 9.584, 10.694], [6.742, 6.724, 6.669], [9.913, 8.779, 6.601], [4.023, 2.496, 7.985], [3.49, 0.753, 9.972], [1.014, 1.291, 12.416], [9.72, 5.284, 13.993], [7.708, 5.407, 9.703], [6.857, 8.356, 6.913], [1.115, 3.916, 12.57], [2.549, 8.497, 11.901], [9.537, 3.628, 9.238], [5.958, 7.138, 10.624], [1.055, 6.288, 7.479], [0.106, 5.21, 12.655], [4.072, 0.346, 14.127], [1.317, 7.613, 8.369], [0.946, 2.909, 16.316], [0.813, 2.128, 5.638], [10.371, 8.677, 11.553], [2.126, 0.716, 7.53], [7.944, 9.005, 10.506], [5.278, 9.932, 14.727], [6.137, 9.443, 5.917], [7.863, 3.26, 11.281], [1.383, 7.245, 9.919], [8.804, 8.972, 11.928], [8.12, 7.739, 12.754], [4.406, 0.524, 17.064], [5.452, 5.758, 7.04], [8.707, 4.334, 10.394], [3.242, 7.932, 6.248], [4.287, 6.706, 6.433], [3.806, 5.624, 12.63], [4.372, 2.923, 6.442], [5.309, 5.519, 8.646], [1.563, 2.572, 11.692], [9.681, 5.161, 11.343], [4.574, 1.872, 20.834], [6.172, 9.778, 16.618], [2.719, 3.137, 22.486], [4.469, 4.551, 22.972], [3.985, 2.482, 16.606], [0.928, 0.316, 18.592], [4.468, 9.798, 22.985], [6.223, 5.663, 22.692], [6.294, 8.307, 20.271], [9.718, 3.133, 22.49], [0.968, 4.548, 22.972], [9.842, 8.243, 20.248], [1.98, 7.037, 17.242], [2.718, 0.411, 22.689], [8.009, 0.502, 19.169], [4.468, 8.424, 24.457], [0.994, 5.793, 18.417], [7.965, 3.176, 24.444], [2.664, 8.393, 20.404], [3.808, 2.691, 18.554], [9.72, 1.882, 24.074], [2.718, 8.385, 22.502], [4.465, 3.179, 24.443], [0.97, 9.796, 22.985], [1.554, 1.729, 17.29], [4.201, 1.884, 14.549], [0.968, 9.523, 20.819], [9.509, 3.154, 20.35], [1.058, 9.663, 16.705], [7.971, 4.549, 22.975], [0.968, 5.983, 24.503], [7.906, 9.586, 20.755], [4.469, 0.74, 24.502], [6.216, 3.138, 22.488], [6.216, 8.386, 22.502], [2.265, 1.157, 19.868], [7.822, 4.411, 20.898], [0.969, 0.739, 24.504], [0.972, 3.177, 24.442], [6.199, 9.677, 18.776], [2.719, 7.13, 24.081], [8.089, 7.083, 20.555], [7.974, 5.982, 24.505], [9.718, 0.406, 22.694], [6.221, 0.411, 22.691], [9.897, 1.638, 19.063], [7.952, 5.506, 16.787], [4.158, 4.829, 15.104], [9.877, 4.924, 19.44], [9.72, 5.661, 22.687], [9.717, 8.382, 22.5], [4.469, 5.984, 24.501], [6.27, 3.036, 20.291], [7.967, 9.796, 22.987], [6.219, 1.887, 24.072], [0.982, 3.727, 20.805], [2.804, 3.0, 20.348], [6.193, 1.581, 18.929], [7.915, 1.822, 20.722], [2.72, 1.887, 24.071], [4.373, 7.023, 20.13], [2.718, 5.663, 22.687], [1.171, 7.073, 20.127], [4.492, 9.538, 20.78], [4.398, 0.606, 19.258], [7.969, 0.737, 24.507], [9.72, 7.129, 24.081], [0.969, 8.424, 24.457], [6.221, 7.132, 24.083], [7.101, 8.157, 15.922], [7.964, 8.423, 24.458], [8.823, 10.277, 12.854], [3.199, 2.769, 11.915], [8.075, 5.762, 18.866], [5.722, 3.339, 16.452], [2.729, 9.49, 18.689], [6.828, 6.017, 14.397], [3.728, 3.912, 13.527], [0.56, 4.245, 17.163], [7.688, 0.564, 16.993], [2.656, 10.222, 14.626], [1.023, 6.519, 12.486], [3.491, 7.575, 14.976], [0.127, 0.204, 14.166], [5.819, 3.32, 13.128], [8.445, 6.948, 14.715], [9.726, 7.073, 18.445], [4.167, 0.188, 12.516], [4.466, 4.408, 20.897], [7.949, 3.52, 18.636], [2.784, 8.766, 16.415], [5.533, 6.176, 16.47], [9.68, 9.668, 18.868], [7.928, 2.966, 16.392], [4.643, 8.314, 17.115], [4.421, 7.885, 12.813], [9.868, 8.114, 14.888], [2.852, 5.069, 19.108]]}, "run_times": ["melt and quench of 2 cells with the learned potential PET-MAD, 64 runs (170 atoms): 2,102 to 7,234 s each on 4 vCPUs (AMD EPYC, Intel Xeon).", "r²SCAN relaxation, 128 runs (170 atoms): 391 to 4,549 s each on 16 vCPUs (AMD EPYC, Intel Xeon).", "HSE06 single point, 4 runs (170 atoms): 601 to 2,364 s each on 16 vCPUs (AMD EPYC, Intel Xeon)."]}